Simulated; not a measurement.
{"material": "amorphous Hf₄₉Ti₂₃Zr₁₆Sc₁₂ oxide", "nominal_atomic_percent": {"Hf": 16.67, "O": 65.99, "Sc": 4.08, "Ti": 7.82, "Zr": 5.44}, "how_its_cells_were_made": "The learned potential PET-MAD-S 1.6 cooled 6 melts of about 102 atoms (starting temperature 4300 to 4500 K) at 95 to 290 K/ps, with its pressure corrected to DFT's, to 45% of their starting temperature, and then to 300 K in a few ps. VASP, in r²SCAN+rVV10 without spin, then relaxed each glass's atoms and volume at 0 K. Springs kept the hot anions from pairing. So fast a quench leaves more disorder than a real glass has, and the composition may really crystallise or unmix.", "cell": "Number 5 of 6. One cell's values scatter about the glass's.", "atoms_in_the_cell": {"Hf": 17, "O": 68, "Sc": 4, "Ti": 8, "Zr": 6}, "structure": {"method": "A learned potential's quench, last relaxed in r²SCAN+rVV10 by our DFT code.", "cubic_cell_side_angstrom": 10.72, "positions_angstrom": {"Hf": [[5.25, 9.52, 8.84], [6.09, 4.35, 9.01], [5.41, 1.77, 0.28], [4.86, 4.56, 1.97], [8.56, 8.27, 8.35], [7.73, 9.42, 2.34], [1.66, 5.74, 1.86], [2.4, 4.56, 7.95], [9.68, 5.4, 9.7], [10.35, 6.61, 6.24], [8.06, 3.49, 1.34], [5.83, 7.93, 5.6], [2.59, 9.53, 0.16], [5.46, 4.58, 5.86], [2.7, 0.88, 2.59], [8.61, 1.13, 9.26], [8.59, 3.28, 6.15]], "O": [[1.34, 7.6, 5.27], [1.09, 5.02, 3.79], [7.14, 3.5, 4.7], [9.24, 5.07, 5.43], [5.81, 10.61, 5.65], [8.87, 2.63, 8.04], [9.08, 6.27, 7.87], [3.86, 8.41, 9.76], [5.43, 3.8, 0.19], [7.01, 4.34, 7.18], [3.41, 6.14, 3.12], [1.76, 10.36, 4.25], [9.62, 2.0, 2.18], [5.19, 6.51, 1.32], [7.61, 0.33, 3.61], [8.36, 7.42, 1.98], [8.97, 7.36, 10.18], [4.38, 6.36, 5.85], [4.17, 1.02, 4.06], [4.26, 0.42, 7.64], [6.9, 4.96, 2.27], [7.61, 1.36, 6.04], [2.45, 2.69, 8.92], [8.54, 10.33, 0.59], [6.64, 6.14, 4.96], [4.58, 0.06, 10.35], [1.28, 0.32, 1.29], [9.73, 10.23, 5.28], [10.6, 8.21, 7.56], [10.37, 1.28, 10.28], [9.52, 7.42, 4.57], [4.69, 8.74, 7.05], [1.19, 5.46, 6.61], [2.0, 9.76, 6.95], [3.77, 2.12, 1.46], [1.05, 3.69, 1.65], [7.68, 5.06, 10.32], [5.1, 2.48, 5.98], [3.51, 9.85, 1.96], [1.81, 2.32, 3.81], [3.03, 4.14, 5.87], [9.94, 9.61, 2.44], [0.23, 6.12, 0.44], [9.43, 10.08, 8.58], [3.19, 5.03, 0.7], [6.89, 0.14, 8.42], [0.67, 8.93, 10.27], [2.65, 6.19, 8.97], [10.21, 2.57, 4.98], [4.5, 4.51, 7.8], [7.14, 8.72, 4.19], [4.62, 3.76, 3.88], [6.37, 2.27, 2.17], [7.55, 8.67, 6.63], [0.54, 0.93, 7.56], [9.65, 3.71, 0.08], [6.04, 8.85, 1.53], [5.44, 6.2, 9.57], [2.09, 10.66, 9.3], [7.49, 2.02, 10.68], [6.79, 8.36, 9.4], [2.58, 1.44, 6.11], [0.59, 4.4, 9.0], [2.76, 7.57, 1.01], [9.34, 4.49, 2.76], [0.74, 7.51, 2.53], [4.29, 8.61, 4.38], [5.65, 2.32, 8.84]], "Sc": [[0.28, 8.82, 4.05], [0.77, 2.99, 10.45], [0.58, 0.92, 5.47], [6.91, 6.97, 0.24]], "Ti": [[3.34, 2.66, 4.87], [7.88, 10.2, 5.37], [3.77, 6.55, 10.29], [2.4, 1.15, 8.0], [5.91, 1.29, 7.27], [10.07, 0.52, 1.27], [0.13, 3.5, 3.31], [0.6, 9.76, 8.29]], "Zr": [[2.56, 6.09, 5.02], [10.24, 8.0, 0.97], [4.33, 8.05, 2.39], [6.23, 1.75, 4.17], [3.58, 10.14, 5.73], [8.27, 5.97, 3.75]]}}, "density": {"method": "The volume that VASP's r²SCAN+rVV10 gave after the learned potential's quench.", "known_error": "It was 4% from the measured density (root mean square) in 45 oxide glasses and dense films.", "g_per_cm3": 7.05}, "thermal_conductivity": {"method": "Calculated by the harmonic theory of Allen and Feldman, in r²SCAN+rVV10 without spin, by our plane-wave PAW DFT code. That relaxed the cell's atoms again at its volume, to 0.003 eV/Å, and found its force constants by perturbation theory, at 500 eV and Γ. They were interpolated to 4×4×4 wavevectors, with the long-ranged forces of the Born charges. A mode's diffusivity sums its couplings to the others by the heat flux, and we gave that sum's delta function a Gaussian's standard deviation of 1.1 meV, which is four spacings of the lower half of the modes. The modes have Bose–Einstein statistics, and the structure is frozen at every temperature. Anharmonicity, the long free paths of sound waves, any electrons' heat and a film's interfaces are left out.", "known_error": "It usually reads low, and it failed its check on films. For about 55 bulk oxide glasses at room temperature, it gave a median 0.8 of the measured value, and 0.65 to 1.1 for eight in ten. About a quarter of those were measured as diffusivities, which we multiplied by our own heat capacities. For 19 oxide and nitride films the median was 0.8 too, but that range was 0.5 to 1.6, and it predicted the changes between one laboratory's films no better than assuming none. In–Zn and In–Ga–Zn oxides read 0.45 to 0.75, and no oxide of Hf or Zr could be checked. Other temperatures are nearly unchecked, and the cold values can be much lower still, as Si₃N₄'s was at 100 K.", "at_300_k_w_per_m_k": 0.929, "along_x_y_and_z_at_300_k_w_per_m_k": [0.945, 0.906, 0.938], "by_temperature_w_per_m_k": {"100 K": 0.424, "150 K": 0.611, "200 K": 0.753, "250 K": 0.855, "300 K": 0.929, "400 K": 1.02, "500 K": 1.07, "600 K": 1.11}}, "dielectric_response": {"method": "Perturbation theory in r²SCAN+rVV10 by our DFT code, on a shifted 2×2×2 mesh, with the ions' part from the harmonic modes at Γ. One soft mode can dominate that part in a cell.", "known_error": "These weren't themselves checked against measurements. In 356 oxide cells both constants were a median 2% above those of a method in VASP, whose static constant erred by about 25% against measured oxides. That one was 1.6 to 1.8 times too high for five of nine films with much La or Zr, and only 0.4 to 0.6 of the four highest measured constants, those of Nb₂O₅, SrTa₂O₆, LaLuO₃ and a bismuth borate.", "electronic_dielectric_constant": 4.75, "static_dielectric_constant": 23.2, "mean_born_charges_e": {"Hf": 5.15, "O": -2.56, "Sc": 3.98, "Ti": 4.95, "Zr": 5.16}}, "notes_on_the_results": {"remarks": ["1 of the 6 melts showed Bragg peaks at first, and ended amorphous only when cooled again, faster."]}, "run_times": ["r²SCAN+rVV10 relaxation, perturbation theory with a field and Allen–Feldman sums in our DFT code (103 atoms): 723 s on 16 vCPUs (AMD EPYC)."]}